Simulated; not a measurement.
{"formula": "AgCu2F5", "space_group": "Cmcm", "property": "refractive index and optical absorption", "method": {"name": "r²SCAN by independent particles, moved to HSE06's gap, without excitons, local fields, phonons or spin–orbit coupling", "program": "dft", "known_error": "We have no test on magnets, and in our tests on 54 other crystals with direct gaps over 1.2 eV, it missed the refractive index measured below the gap by 3% on average."}, "notes": ["The onsets share the error of HSE06's gap. In our tests on 44 magnetic insulators of 3d metals, HSE06 missed the measured gap, mostly an edge of absorption, by 0.7 eV on average, and was usually too wide.", "The remaining notes are on the crystal's structure and ground state.", "r²SCAN can choose the wrong magnetic order, or give one to a crystal that really has none."], "caution": "Some of these results are doubtful; see the notes after them.", "values": {"refractive_index_at_long_wavelengths": 1.7, "electronic_permittivity": 2.9, "refractive_index_at_589_nm": 1.75, "refractive_index_at_589_nm_by_polarisation": {"along a": 1.84, "along b": 1.6, "along c": 1.81}, "birefringence_at_long_wavelengths": 0.196, "birefringence_at_589_nm": 0.241, "abbe_number": 17, "onset_of_direct_absorption_at_1_per_μm_eV": 3.2, "onset_above_band_gap_eV": 0.06, "onset_of_direct_absorption_at_10_per_μm_eV": 3.72, "direct_absorption_at_589_nm_per_μm": 0, "efficiency_of_an_ideal_solar_cell_0.5_μm_thick_by_direct_absorption_percent": 2.3}, "structure": {"cell": {"a": 3.806, "b": 10.816, "c": 9.932}, "sites": [["Ag", "4c", 0.5, 0.0788, 0.25], ["Cu", "8f", 0, 0.1365, 0.567], ["F", "4c", 0, 0.8124, 0.25], ["F", "8f", 0, 0.0717, 0.1093], ["F", "8f", 0, 0.3449, 0.0559]], "relaxed_in": "r²SCAN", "starting_structure": "a calculated one from the Alexandria database"}, "ground_state": {"method": "r²SCAN", "program": "dft", "energy_above_hull_meV_per_atom": 38, "magnetic_order": "antiferromagnetic"}, "notes_on_the_results": {"notes": ["Every transition is moved up by 2.38 eV, which makes the least direct gap 3.14 eV, as in HSE06. That is also its band gap.", "The transition across r²SCAN's least direct gap is forbidden or nearly so: its Kane energy 2|p|²/m is under 0.01 eV. No transition at that point up to 3.0 eV higher has a mean Kane energy of 1 eV.", "Some polarisation reaches 1 per μm at 3.16 eV, and at 3.73 eV all of them do, a spread of 0.56 eV. By axis, it is first reached at 3.16 eV along a, 3.73 eV along b and 3.46 eV along c. In between, the strongest absorption falls back to 1.3 per μm, at 3.42 eV.", "Up to 10 eV, the mean ε₂, smoothed by 0.1 eV, has peaks of 1.8 at 4.1 eV, 2.0 at 4.6 eV, 3.3 at 5.4 eV and 1.5 at 8.2 eV.", "Sunlight (AM1.5G) offers 1.2 mA/cm² above the band gap of 3.14 eV, of which a film 500 nm thick on a mirror, with no reflection at its front, absorbs 0.9. With only the radiative loss of a perfect absorber with that gap, a film's efficiency would be 2.3%. That is as uncertain as the absorption near the edge.", "The shift exceeds the gap that it corrects, so the strength of the absorption near the edge is uncertain. Where that absorption is strong, the index is uncertain too, even at long wavelengths. In a magnet one shift for all transitions is crude, and those within an ion's own shell, which colour many such crystals, are missing. Its magnetic order, with its orbitals, has less symmetry than the given structure, and so adds to any difference between polarisations. Domains, or warmth, would average that part out.", "The remaining notes are on the crystal's structure and ground state.", "The crystal's relaxation moved far from the starting structure.", "Without a U, the gap in r²SCAN of a compound with moments on an open d shell can be several times too narrow."]}, "run_times": {"this_property": ["HSE06 single point with band energies (32 atoms, 24 k-points, bands at 6 k-points, spin-polarised): 88 s on 32 vCPUs (AMD EPYC).", "r²SCAN single point with independent-particle optics (32 atoms, 108 k-points, 275 bands, k·p interpolation between the k-points, spin-polarised): 2.7 min on 16 vCPUs (AMD EPYC).", "r²SCAN single point with independent-particle optics (32 atoms, 108 k-points, 1 k-point for the optics, 41 empty bands, spin-polarised): 54 s on 16 vCPUs (AMD EPYC).", "Together these used 1.7 vCPU-hours."]}}